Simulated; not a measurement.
{"formula": "TiInBi", "space_group": "Fddd", "property": "orbital make-up of the electronic states", "method": {"name": "r²SCAN, with Löwdin's projections of the states", "program": "our DFT code", "known_error": "In our tests on 61 crystals, our DFT code and VASP agreed within 0.05 eV on a centre and 1 point on a share nine times in ten, but another choice of orbitals often changes a share by 10 to 60% of itself, and typically moves a centre by 0.1 eV, or by 0.3 for an early metal's d and 0.7 for a metal's p."}, "notes": ["Our DFT code projects the states on free atoms' orbitals, made orthogonal by Löwdin's method, and our own script averages over energy, so counts and shares are approximate.", "A shell's centre is the mean energy of the middle 80% of its filled states, over all its element's atoms, and its marks are the means around their 10% and 90% points. Its count includes its share of the bonds, so a formally empty shell has one too.", "Energies are from the Fermi level, and states are counted down to −17 eV. A shell may have gaps between its marks, so its centre is a mean and needn't be a level. Weight in a distant band can pull a mark far out, and the centre too.", "Densities of states are of both spins, and are converged to about 5%, except beside narrow peaks and in dips. Those at the Fermi level are averaged over about 0.1 eV, so beside a steep edge they take in its tail.", "The rest of the states lies in shells that aren't named, such as most elements' outer s, or in no orbital, as between the atoms. Most metals' empty p shells aren't projected on, so their neighbours' counts and shares take in part of that weight.", "These states are calculated without spin–orbit coupling, which would split Bi 6p and In 5p."], "caution": "The crystal's structure or ground state is in some doubt; see the notes after the results.", "structure": {"origin_choice": 2, "cell": {"a": 5.839, "b": 10.066, "c": 19.449}, "sites": [["Ti", "16g", 0.125, 0.125, 0.2524], ["In", "16g", 0.125, 0.125, 0.5289], ["Bi", "16f", 0.125, 0.2925, 0.125]], "relaxed_in": "r²SCAN", "starting_structure": "a calculated one from the Alexandria database"}, "values": {"filled_shells": {"Ti 3d": {"electrons_per_atom": 3.0, "centre_eV": -1.35, "lower_mark_eV": -4.1, "upper_mark_eV": -0.2}, "In 5s": {"electrons_per_atom": 1.3, "centre_eV": -5.19, "lower_mark_eV": -7.2, "upper_mark_eV": -1.9}, "In 5p": {"electrons_per_atom": 2.0, "centre_eV": -2.73, "lower_mark_eV": null, "upper_mark_eV": -0.5}, "Bi 6s": {"electrons_per_atom": 1.7, "centre_eV": -11.17, "lower_mark_eV": -12.4, "upper_mark_eV": -6.7}, "Bi 6p": {"electrons_per_atom": 3.3, "centre_eV": -3.02, "lower_mark_eV": -6.0, "upper_mark_eV": -0.8}}, "states_at_the_fermi_level_per_eV_per_atom": 0.67, "mean_states_per_eV_per_atom_in_ranges_from_the_fermi_level": {"−1.5 to 0 eV": 0.77, "−0.3 to 0 eV": 0.73, "0 to 0.3 eV": 0.59, "0 to 1.5 eV": 0.75}, "shares_at_the_fermi_level_percent": {"Ti 3d": 63, "Bi 6p": 18, "In 5p": 13, "In 5s": 2, "Bi 6s": 1, "the rest": 4}, "states_at_the_fermi_level_per_eV_per_atom_of_its_element": {"Ti 3d": 1.26, "In 5s": 0.038, "In 5p": 0.25, "Bi 6s": 0.024, "Bi 6p": 0.35}}, "ground_state": {"method": "r²SCAN", "program": "our DFT code", "energy_above_hull_meV_per_atom": 91, "magnetic_order": "antiferromagnetic", "kind_of_order_is_decided_in_this_method": false}, "notes_on_the_results": {"notes": ["Part of In 5p lies far down, among the s bands, which pull its lower mark down to −8.4 eV, so that isn't given as a value.", "Within 1.5 eV of the Fermi level the density of states, per eV and atom and averaged over about 0.1 eV, is highest (1.24) at +1.40 eV. Within 1.5 eV of the Fermi level it is lowest (0.52) at +0.50 eV.", "The remaining notes are on the crystal's structure and ground state.", "The magnetic order is undecided, since the lowest states are too close to rank with confidence. DFT often gives a metal weak moments that the real one lacks, so this one's may not be real."]}, "run_times": {"this_property": ["Our DFT code, r²SCAN single point with density of states (12 atoms, 7×7×7 k-mesh, 14×14×14 k-mesh for the density of states, spin-polarised): 28 min on 16 vCPUs (Intel Xeon)."]}}